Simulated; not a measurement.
{"formula": "BaAu4Sn6", "space_group": "P-6m2", "property": "Mössbauer parameters", "of": {"nucleus": "197Au"}, "method": {"name": "r²SCAN", "program": "dft", "known_error": "Those of linear gold(I) were 11 to 38% too small, and those of square-planar gold(III) up to 1.9 mm/s off, most of all where the measured one is near zero."}, "notes": ["Spin–orbit coupling is left out, which can move the gradients at and beside Au and Sn. In our tests it moved some heavy elements' by next to nothing, and Bi's in Bi₂Se₃ by over half.", "Where the asymmetry is near 1, the signs and Vzz's axis say little.", "The line was fitted to shifts from −1.47 to +2.45 mm/s, so one outside that range may be further off."], "structure": {"cell": {"a": 8.483, "c": 4.4}, "sites": [["Ba", "1a", 0, 0, 0], ["Au", "1c", "1/3", "2/3", 0], ["Au", "3k", 0.8124, 0.1876, 0.5], ["Sn", "3j", 0.5372, 0.4628, 0], ["Sn", "3k", 0.2001, 0.7999, 0.5]], "relaxed_in": "r²SCAN", "starting_structure": "a calculated one from the Alexandria database"}, "values": {"sites": {"Au1": {"isomer_shift_mm_per_s": null, "quadrupole_splitting_mm_per_s": 0.16, "Vzz_1e21_V_per_m2": 1.49, "asymmetry": 0, "Vzz_axis": "along c"}, "Au2": {"isomer_shift_mm_per_s": null, "quadrupole_splitting_mm_per_s": 1.37, "Vzz_1e21_V_per_m2": 11.6, "asymmetry": 0.84, "Vzz_axis": "at right angles to c"}}}, "ground_state": {"method": "r²SCAN", "program": "dft", "energy_above_hull_meV_per_atom": 112, "magnetic_order": "none"}, "notes_on_the_results": {"notes": ["The parameters are for atoms at rest. Velocities are for the γ ray of 77.3 keV. The splitting has the sign of eQVzz, for the ground level's tabulated quadrupole moment Q of +547 mb (Stone, IAEA, INDC(NDS)-0833, 2021). A site's number counts its element's sites in the structure's order.", "At Au1 the isomer shift comes out as +2.24 mm/s.", "At Au2 the isomer shift comes out as +3.46 mm/s.", "By Löwdin's projections in the DFT code, Au1's d orbitals hold 9.57 electrons, and dxy + dx²−y² − (dxz + dyz)/2 − dz² is +0.03, with z along the axis of Vzz; Au2's d orbitals hold 9.65 electrons, and dxy + dx²−y² − (dxz + dyz)/2 − dz² is −0.04, with z along the axis of Vzz. These counts move charge from anions to cations, so they compare only between sites with like neighbours, and to about 0.03 electron. A positive imbalance makes Vzz more positive, but uneven p orbitals, which aren't counted, often outweigh it.", "The isomer shift is against a source in Pt, from the density at the nucleus by a straight line that is fitted to the measured shifts of 12 sites. It misses those by nearly a fifth of their range, so the shift isn't given as a value."]}, "run_times": {"this_property": ["r²SCAN single point with electric field gradients (11 atoms, 960 k-points): 44 s on 4 vCPUs (Intel Xeon).", "r²SCAN single point with electric field gradients on a coarser k-mesh as a check (11 atoms, 396 k-points): 34 s on 4 vCPUs (Intel Xeon).", "r²SCAN single point (11 atoms, 396 k-points): 57 s on 4 vCPUs (AMD EPYC).", "Together these used 9.0 vCPU-minutes."]}}